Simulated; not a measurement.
{"formula": "HfO2", "space_group": "Pbca", "property": "point defect", "of": {"defect": "S on O's site", "site": ["O", "8c", 0.1275, 0.7102, 0.3742]}, "method": {"name": "HSE06 supercell at one k-point, with the atoms relaxed from where r²SCAN left them after a search in PBEsol, and corrected for its size, with r²SCAN's changes of energy in a larger supercell of 192 atoms", "program": "VASP 6.6.1, with our DFT code for the band gap and the permittivities, and pydefect 0.10.1 for the correction", "known_error": "This sort of defect wasn't checked systematically, but donors' levels deeper than 0.1 eV were 0.3 eV from measured ones on average, and anion vacancies' 0.5 eV; those tests had no larger supercell and no relaxation in the hybrid."}, "notes": ["No charge more positive than +4 was calculated, though it may reach one, so a level may be missing. An electron that might trap itself beside it wasn't sought. Only the nearest neighbours are listed, so longer bonds may be left out. An element's sites are numbered in the order in which the structure lists them.", "The remaining notes are on the crystal's structure and ground state.", "The measured crystal that matches it was made under high pressure, and may be only metastable at normal pressure.", "A real form can lie above another if it is made at high pressure or temperature. DFT can also misrank two forms, as r²SCAN puts rutile above anatase, and hcp Co above bcc.", "The gap in r²SCAN is typically 20 to 30% too narrow, by our tests."], "caution": "Some of these results are doubtful; see the notes after them.", "values": {"host_band_gap_eV": 5.97, "stable_charges": [4, 2, 0], "further_charges_may_be_stable": true, "transition_levels": [{"charges": "+4/+2", "above_valence_band_eV": 1.4, "below_conduction_band_eV": 4.57}, {"charges": "+2/0", "above_valence_band_eV": 2.0, "below_conduction_band_eV": 3.97}]}, "structure": {"cell": {"a": 5.063, "b": 10.012, "c": 5.23}, "sites": [["Hf", "8c", 0.2453, 0.1155, 0.0351], ["O", "8c", 0.0023, 0.0229, 0.7385], ["O", "8c", 0.1275, 0.7102, 0.3742]], "relaxed_in": "r²SCAN", "starting_structure": "a measured one from the Crystallography Open Database"}, "ground_state": {"method": "r²SCAN", "program": "our DFT code", "energy_above_hull_meV_per_atom": 15, "magnetic_order": "none"}, "notes_on_the_results": {"notes": ["Charges from +4 to −2 were calculated, in a supercell of 96 atoms whose images lie 10.5 Å apart. There, at one mean-value k-point, away from Γ, VASP relaxed 89 defect structures with PBEsol, and then, with r²SCAN, the best at each charge that the defect held. A relaxation stops, often at its first step in the second functional, once it is predicted to gain under 4 meV more in the first or 8 meV in the second, and that gain is counted. One that runs out of steps may have up to 50 meV left. The size correction (after Kumagai and Oba) uses a static permittivity of 19 to 23 by axis. Each of two sites of O had its own search through the charges. The numbers here are for the site O2, on which the defect costs least in r²SCAN, to within 0.1 eV, in mid-gap.", "VASP then relaxed the perfect cell and five of the defect's structures in HSE06, on the same lattice. The perfect cell's atoms moved by up to 0.01 Å, which gained 0.01 eV, and the defect's structures were given the same moves beforehand. The valence-band top is the perfect cell's highest level, moved by r²SCAN's step from its k-point to the true top, and the gap of 6.0 eV is HSE06's by our DFT code. These values leave out spin–orbit coupling, which hardly changes the ground state's gap.", "With r²SCAN, VASP also relaxed the states that are stable or nearly so in a larger supercell, of 192 atoms whose images lie 14.2 Å apart, and corrected them likewise. That changed their energies by +0.27 eV at +4, +0.09 eV at +3, +0.05 eV at +2, +0.05 eV at +1 and +0.02 eV at 0. HSE06 wasn't run in that cell, and its energies at those charges are given the same changes. A still larger cell might move a level by up to as much again, either way.", "As the Fermi level rises through the gap, the defect's charge goes from +4 to +2, then 0. (+4/+2) lies 1.40 eV above the valence-band top and 4.57 eV below the conduction-band bottom. It takes more than one electron at once (negative U), and there the charge +3 lies 0.93 eV higher. (+2/0) lies 2.00 eV above the valence-band top and 3.97 eV below the conduction-band bottom. It takes more than one electron at once (negative U), and there the charge +1 lies 0.47 eV higher. No negative state was found to be stable in the gap.", "Counting from the valence-band top, the study from r²SCAN's energies, in the same gap, has (+4/+2) at 1.27 eV; (+2/0) at 1.87 eV.", "At a charge of 0, it has 3 Hf at 2.35 to 2.46 Å and 5 O at 2.60 to 2.85 Å, where O had 3 Hf at 2.04 to 2.16 Å and 5 O at 2.51 to 2.96 Å, and lies 0.4 Å off the site. At a charge of +2, it has 1 O at 1.67 Å, where O had 3 Hf at 2.04 to 2.16 Å (of which 3 Hf are now 2.41 to 2.54 Å away), and lies 0.3 Å off the site, and one O atom has moved 0.8 Å towards the defect's site. At a charge of +4, it has 2 O at 1.56 Å, where O had 3 Hf at 2.04 to 2.16 Å (of which 3 Hf are now 2.40 to 3.65 Å away), and lies 1.3 Å off the site, and one Hf atom has moved 0.7 Å away from the defect's site.", "The defect's own relaxation in HSE06 gained 0.04 eV at +4, 0.05 eV at +3, 0.02 eV at +2, 0.02 eV at +1 and 0.01 eV at 0.", "The following capture's numbers are only for information, and aren't settled, since one of its two states isn't counted as stable. At a charge of +2 the defect can capture an electron from the conduction-band bottom, which frees 3.49 eV. The atoms then move, by 6.7 amu^½ Å in mass-weighted distance, and give 2.86 eV to phonons, so the emission peaks at 0.63 eV. Of that relaxation, 0.30 eV is the correction for the cell's size, mostly for the ions' polarisation beyond it. The motion and its forces are only those within the cell. By the forces that set off that motion, the phonons' mean energy is 47 meV, and so the Huang–Rhys factor is 61. That makes the band 0.87 eV wide at half its height in the cold, and 1.02 eV at 300 K. The two states' parabolas cross 0.04 eV up, which is the classical barrier to capture without light. Any error in HSE06's gap passes into these energies. This capture is at the level (+2/+1), 2.47 eV above the valence-band top and 3.49 eV below the conduction-band bottom. That isn't among the levels above, since the state at a charge of +1 misses being stable by 0.47 eV where it comes nearest. In that state, with one unpaired electron and 53% of the atoms' spin on one S, it has 3 Hf at 2.36 to 2.49 Å and 5 O at 2.54 to 2.85 Å, where O had 3 Hf at 2.04 to 2.16 Å and 5 O at 2.51 to 2.96 Å, and lies 0.3 Å off the site.", "The levels on the other site are only for information, and are from r²SCAN's energies in the first supercell, counted from HSE06's valence-band top. On O1 it costs 0.81 eV more in mid-gap, and has (+4/0) at 1.83 eV.", "HSE06 often makes so wide a gap too narrow, by a few tenths of an eV or, in the widest, by over 2 eV, so levels may lie further from one edge or both than is given, and one just inside the true gap may be missed.", "The remaining notes are on the crystal's structure and ground state.", "The crystal lies 15 meV per atom above another structure of this formula, a measured one (COD 1528988) in space group P2_1/c."]}, "run_times": {"this_property": ["Our DFT code, r²SCAN single point (24 atoms, 48 k-points): 27 s on 4 vCPUs (AMD EPYC 7R43).", "Our DFT code, HSE06 single point with band energies (24 atoms, 18 k-points, bands at 8 k-points): 4.3 min on 16 vCPUs (Intel Xeon).", "Our DFT code, r²SCAN single point with band energies (24 atoms, 64 k-points, bands at 4 k-points): 20 s on 4 vCPUs (AMD EPYC).", "Our DFT code, r²SCAN DFPT Γ-point phonons, permittivity and Born charges with their ground state (24 atoms, 48 k-points, further k-points of its own for the field's response): 2.5 min on 4 vCPUs (AMD EPYC 9R05).", "pydefect, finite-size charge corrections, 114 runs: 2 to 6 s each on 4 vCPUs, summing to 5.4 min.", "Its runs, timed or not, include those on the perfect crystal, and the semilocal search for the defect's structures."]}}